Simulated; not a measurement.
{"formula": "LiPN2", "space_group": "I-42d", "property": "dielectric response", "method": {"name": "r²SCAN perturbation theory, at 0 K", "program": "our DFT code", "known_error": "In our tests against measurements, in r²SCAN, electronic permittivities of main-group and closed-shell compounds were typically 4% too high (65 crystals), and static ones under 20 were 4% off (85, mostly measured at room temperature)."}, "notes": ["The indices and the reflectance, at normal incidence, hold well below the gap and above the vibrations, and the polarisability is by Clausius and Mossotti's relation. A single permittivity is a mean over directions, and the single index and the reflectance follow from the mean electronic permittivity. The principal indices are listed lowest first, and the birefringence is their spread.", "Tensors have x along a and y in the plane of a and b, and a Born tensor is that of the atom at its site's listed position, with a row for each direction of the field.", "The listed frequencies are harmonic, at Γ and transverse, with each degenerate set given once. Stability away from Γ wasn't calculated.", "The static permittivity is for a cell that keeps its shape, so it leaves out any part from a piezoelectric strain.", "The remaining notes are on the crystal's structure and ground state.", "The gap in r²SCAN is typically 20 to 30% too narrow, by our tests."], "values": {"static_permittivity": 8.73, "electronic_permittivity": 3.99, "ionic_permittivity": 4.74, "refractive_index": 2.0, "principal_refractive_indices": [1.982, 1.982, 2.028], "birefringence": 0.046, "reflectance_below_the_gap": 0.111, "electronic_polarisability_Å3_per_formula_unit": 4.43, "static_permittivity_tensor": [[8.01, 0, 0], [0, 8.01, 0], [0, 0, 10.2]], "electronic_permittivity_tensor": [[3.93, 0, 0], [0, 3.93, 0], [0, 0, 4.11]], "born_charges_e": [{"site": "Li", "mean": 1.06, "tensor": [[1.06, 0.04, 0], [-0.04, 1.06, 0], [0, 0, 1.06]]}, {"site": "P", "mean": 3.84, "tensor": [[3.78, -0.82, 0], [0.82, 3.78, 0], [0, 0, 3.96]]}, {"site": "N", "mean": -2.45, "tensor": [[-1.91, 0, 0], [0, -2.93, 0.96], [0, 0.97, -2.51]]}], "infrared_active_frequencies_cm-1": [318, 365, 428, 449, 558, 567, 812, 997, 1012], "permittivity_that_each_adds": [0.82, 0.19, 0.5, 0.1, 0.78, 0.73, 0.55, 0.43, 0.65], "other_optical_frequencies_cm-1": [372, 519, 600, 642, 769, 1061], "highest_polar_longitudinal_frequency_cm-1": 1181}, "structure": {"cell": {"a": 4.527, "c": 7.252}, "sites": [["Li", "4a", 0, 0, 0], ["P", "4b", 0, 0, 0.5], ["N", "8d", 0.3314, 0.25, 0.125]], "relaxed_in": "r²SCAN", "starting_structure": "a measured one from the Crystallography Open Database"}, "ground_state": {"method": "r²SCAN", "program": "our DFT code", "energy_above_hull_meV_per_atom": 0, "magnetic_order": "none"}, "repeats": [{"of": "the dielectric response", "report": ["VASP calculated the response to a field from finite fields, and the vibrations at Γ from displacements in r²SCAN, for the crystal as our DFT code relaxed it.", "Electronic permittivity ε∞, with the ions held: 3.92 in the plane of a and b and 4.11 along c, with a mean of 3.98. Well below the gap and above the vibrations, the mean gives a refractive index of 1.996, and the birefringence is 0.047, with the higher index for a field along c.", "Born charges in e, as means over directions: Li +1.06, P +3.83, N −2.44 (principal values −3.68, −1.91 and −1.73).", "Static permittivity, with the ions free and the cell held: 7.86 in the plane of a and b and 10.1 along c, with a mean of 8.61. Of the 4.63 that the ions add to the mean, 0.79 comes from the vibration at 320 cm⁻¹ (kinetic energy 89% Li), 0.79 from that at 559 cm⁻¹ (69% N and 31% P) and 0.73 from that at 569 cm⁻¹ (66% P and 29% N). The polar vibrations' mean frequency, weighted by what each adds and taken over inverse squares, is 502 cm⁻¹.", "Optical vibrations at Γ, without the longitudinal shift, in cm⁻¹: 320*, 367* (×2), 374, 437* (×2), 458* (×2), 522, 559*, 569* (×2), 602, 645, 770, 812* (×2), 998*, 1012* (×2), 1058. Those marked * are infrared-active. The lowest one's kinetic energy is 89% Li, and the highest one's 100% N. With the field that a long polar wave brings, the highest frequency in any direction is 1180 cm⁻¹, and that vibration's kinetic energy is 71% N and 27% P.", "VASP's response to a field is on a fixed k-mesh, and unlike our DFT code's has no test of its own error. We set its finite fields up to 2.5 times as strong as those from which VASP warns of tunnelling."]}], "notes_on_the_results": {"notes": ["Of the 4.74 that the ions add to the mean permittivity, 0.82 comes from the vibration at 318 cm⁻¹ (kinetic energy 89% Li), 0.78 from that at 558 cm⁻¹ (69% N and 31% P) and 0.73 from that at 567 cm⁻¹ (66% P and 30% N). The polar vibrations' mean frequency, weighted by what each adds and taken over inverse squares, is 494 cm⁻¹.", "The lowest optical vibration's kinetic energy is 89% Li, and the highest one's 100% N."]}, "run_times": {"this_property": ["Our DFT code, r²SCAN DFPT Γ-point phonons, permittivity and Born charges with their ground state (8 atoms, 5×5×5 k-mesh, further k-points of its own for the field's response): 21 s on 4 vCPUs (AMD EPYC)."]}}